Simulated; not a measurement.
{"formula": "ReP2H8Br6", "space_group": "Fm-3m", "property": "band gap", "method": {"name": "HSE06, without phonons or spin–orbit coupling", "program": "dft", "known_error": "In our one test on a magnet of a 4d or 5d metal HSE06's gap was about 2 eV wider than the measured one, and in 44 magnetic insulators of 3d metals it missed by 0.7 eV on average."}, "notes": ["Whether the gap is direct is judged in the zone of the magnetic cell, which is twice as large as the crystal's primitive cell and folds its bands.", "Excitations within a partly filled d shell can absorb light far below this gap.", "Spin–orbit coupling, which is left out, may change this gap.", "The remaining notes are on the crystal's structure and ground state.", "The magnetic orders were compared without spin–orbit coupling, which is strong on Re, and can change which is lowest.", "r²SCAN+rVV10 can choose the wrong magnetic order, or give one to a crystal that really has none."], "caution": "The crystal's structure or ground state is in some doubt; see the notes after the results.", "structure": {"cell": {"a": 10.841}, "sites": [["Re", "4a", 0, 0, 0], ["P", "8c", 0.25, 0.25, 0.25], ["H", "32f", 0.3244, 0.3244, 0.3244], ["Br", "24e", 0.2328, 0, 0]], "relaxed_in": "r²SCAN+rVV10", "starting_structure": "a calculated one, made by putting other elements into a structure from the Materials Project or the Crystallography Open Database and relaxing it with the learned potential PET-OMat"}, "values": {"band_gap_eV": 2.83, "gap_type": "indirect", "least_direct_gap_eV": 2.91, "band_gap_with_spin_orbit_eV": null}, "ground_state": {"method": "r²SCAN+rVV10", "program": "dft", "energy_above_hull_meV_per_atom": 0, "band_gap_eV": 1.84, "band_gap_with_spin_orbit_eV": 1.69, "magnetic_order": "antiferromagnetic"}, "notes_on_the_results": {"notes": ["HSE06 with spin–orbit coupling isn't set up here for magnets. The change that the coupling makes in r²SCAN+rVV10 would leave a gap of 2.68 eV, but what it does to this partly filled shell there needn't hold in HSE06.", "The remaining notes are on the crystal's structure and ground state.", "In its magnetic order, a distortion strains the crystal by up to 0.3%, which is averaged out in the structure that is given."]}, "run_times": {"this_property": ["HSE06 single point with band energies (34 atoms, 18 k-points, bands at 5 k-points, spin-polarised): 40 s on 16 vCPUs (Intel Xeon)."]}}